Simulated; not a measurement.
{"formula": "ZnAl8", "space_group": "I4/mmm", "property": "plasma frequency and Fermi velocity", "method": {"name": "r²SCAN", "program": "The DFT code and BoltzTraP2 26.3.1", "known_error": "In our tests on 28 metals, its plasma frequencies missed the measured ones by 13% in the median and were mostly too high, most of all in the magnets Fe and FeSn, at 1.7 and 2.6 times the measured."}, "notes": ["BoltzTraP2 interpolated the bands from 7017 irreducible k-points. The sums over the Fermi surface are at 300 K, without spin–orbit coupling. The plasma frequency is Drude's, unscreened. All electrons are taken to have one mean free path λ, which isn't calculated. Correlations that make electrons heavier are left out."], "values": {"plasma_frequency_eV": 10.65, "rms_fermi_velocity_1e5_m_per_s": 14.6, "resistivity_times_mean_free_path_1e-16_ohm_m2": 6.68, "lowest_plasma_frequency_eV": 10.51, "highest_plasma_frequency_eV": 10.92, "resistivity_times_mean_free_path_along_best_axis_1e-16_ohm_m2": 6.31, "resistivity_times_mean_free_path_along_worst_axis_1e-16_ohm_m2": 6.88}, "structure": {"cell": {"a": 8.452, "c": 3.975}, "sites": [["Zn", "2a", 0, 0, 0], ["Al", "8h", 0.3341, 0.3341, 0], ["Al", "8i", 0.3324, 0, 0]], "relaxed_in": "r²SCAN", "starting_structure": "a calculated one from the Alexandria database"}, "ground_state": {"method": "r²SCAN", "program": "dft", "energy_above_hull_meV_per_atom": 19, "magnetic_order": "none"}, "notes_on_the_results": {"notes": ["The plasma frequency is 10.51 eV in the ab plane and 10.92 along c, with a root mean square of 10.65. On their own k-mesh, these sums have 0.32 states per eV and atom at the Fermi level.", "The resistivity times λ is 6.88 × 10⁻¹⁶ Ω m² in the ab plane and 6.31 along c, with a harmonic mean of 6.68."]}, "run_times": {"this_property": ["r²SCAN single point with band energies (9 atoms, 320 k-points, bands at 78 k-points): 6 s on 4 vCPUs (AMD EPYC).", "r²SCAN single point with band energies, 14 runs (9 atoms, 320 k-points): from 5 s (bands at 320 k-points) to 16 s (bands at 1,754 k-points) on 16 vCPUs (AMD EPYC), summing to 2.4 min.", "BoltzTraP2, band interpolation and Boltzmann transport, 5 runs (9 atoms): from 14 s (8 bands, 357 irreducible k-points) to 55 s (9 bands, 2,418 irreducible k-points) on 4 vCPUs (AMD EPYC), summing to 2.0 min.", "BoltzTraP2, band interpolation and Boltzmann transport (9 atoms, 9 bands, 7,017 irreducible k-points): 4.6 min on 32 vCPUs (Intel Xeon).", "Together these used 3.2 vCPU-hours."]}}